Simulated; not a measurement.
{"series": "A molecule parts over two of the surface's atoms (the etchant: HX; the proton's relay: none; the surface: bare InP(110); the earlier steps: 1 × HX on one In; the atoms to which its halves are drawn: In and P)", "what_changes": "the halogen X", "about": "These values are gathered from the members' own records, and the series may have further members that aren't given here. A pair of members is compared in the methods that have both. The methods disagree on it if two put it in opposite orders, each by more than any stated margin, and it's otherwise too close to tell if one is within that margin. Signs are counted likewise. A percentage is null where the mean size is within the margin. Agreement between methods doesn't show that they're right.", "quantities": [{"quantity": "the adsorption energy, in eV", "methods_and_checks": ["Plane-wave PAW DFT on slabs in the DFT code, with no zero-point terms. A learned potential proposed the structures, r²SCAN+rVV10 converged them, and any other method is a single point on those. This sort of step hasn't been checked against measurements. Where 17 saddles from the same search were set against experiments, mostly for small molecules on silicon and metals, r²SCAN+rVV10's energy from the gas was off by 0.38 eV on average (70% of their mean size), and too low in 16. RPBE has no dispersion term, so can put a state that dispersion binds, as it does a large adsorbed molecule, far too high. The methods' agreement is therefore also counted without it."], "members": [{"member": "F", "note": "Its own record lists a doubt. In its path's product the new halogen lies nearer to a second cation, In53.", "r²SCAN+rVV10": -1.28, "HSE06-D3(BJ)": -1.15, "rev-vdW-DF2": -1.11, "RPBE": -0.74, "ωB97M-V": -1.2}, {"member": "Cl", "note": "Its own record lists a doubt. Its path starts with one bond already parted, for which no saddle was located. On its path the gas has already split at other atoms by the path's start, at -1.53 eV in r²SCAN+rVV10, and the way on to the named cation is uphill. In its path's product the new halogen also bridges to a second cation, In50.", "r²SCAN+rVV10": -0.89, "HSE06-D3(BJ)": -0.86, "rev-vdW-DF2": -0.77, "RPBE": -0.33, "ωB97M-V": -0.71}], "agreement": {"margin": 0.03, "all methods but RPBE": {"on_each_member's_sign": {"agree": 2, "disagree": 0}, "on_each_pair's_order": {"agree": 1, "disagree": 0}}, "all methods": {"on_each_member's_sign": {"agree": 2, "disagree": 0}, "on_each_pair's_order": {"agree": 1, "disagree": 0}}, "HSE06-D3(BJ) against r²SCAN+rVV10": {"on_each_member's_sign": {"agree": 2, "disagree": 0}, "on_each_pair's_order": {"agree": 1, "disagree": 0}, "mean_difference": 0.08, "mean_absolute_difference_as_percent_of_the_mean_size": 7.4, "mean_absolute_difference_in_changes_between_members_as_percent_of_their_mean_size": 25.6}, "rev-vdW-DF2 against r²SCAN+rVV10": {"on_each_member's_sign": {"agree": 2, "disagree": 0}, "on_each_pair's_order": {"agree": 1, "disagree": 0}, "mean_difference": 0.145, "mean_absolute_difference_as_percent_of_the_mean_size": 13.4, "mean_absolute_difference_in_changes_between_members_as_percent_of_their_mean_size": 12.8}, "ωB97M-V against r²SCAN+rVV10": {"on_each_member's_sign": {"agree": 2, "disagree": 0}, "on_each_pair's_order": {"agree": 1, "disagree": 0}, "mean_difference": 0.13, "mean_absolute_difference_as_percent_of_the_mean_size": 12.0, "mean_absolute_difference_in_changes_between_members_as_percent_of_their_mean_size": 25.6}, "RPBE against r²SCAN+rVV10": {"on_each_member's_sign": {"agree": 2, "disagree": 0}, "on_each_pair's_order": {"agree": 1, "disagree": 0}, "mean_difference": 0.55, "mean_absolute_difference_as_percent_of_the_mean_size": 50.7, "mean_absolute_difference_in_changes_between_members_as_percent_of_their_mean_size": 5.1}}}, {"quantity": "the reaction energy, in eV", "methods_and_checks": ["Plane-wave PAW DFT on slabs in the DFT code, with no zero-point terms. A learned potential proposed the structures, r²SCAN+rVV10 converged them, and any other method is a single point on those. This sort of step hasn't been checked against measurements. Where 17 saddles from the same search were set against experiments, mostly for small molecules on silicon and metals, r²SCAN+rVV10's energy from the gas was off by 0.38 eV on average (70% of their mean size), and too low in 16. RPBE has no dispersion term, so can put a state that dispersion binds, as it does a large adsorbed molecule, far too high. The methods' agreement is therefore also counted without it."], "members": [{"member": "F", "note": "Its own record lists a doubt. In its path's product the new halogen lies nearer to a second cation, In53. Its path ends as *InF–F + H (on 1 P), where F63 is shared with In53.", "r²SCAN+rVV10": -0.83, "HSE06-D3(BJ)": -0.55, "rev-vdW-DF2": -0.67, "RPBE": -0.3, "ωB97M-V": -0.73}, {"member": "Cl", "note": "Its own record lists a doubt. On its path the gas has already split at other atoms by the path's start, at -1.53 eV in r²SCAN+rVV10, and the way on to the named cation is uphill. In its path's product the new halogen also bridges to a second cation, In50. Its path ends as *InCl–Cl + H (on 1 P), where Cl63 is shared with In50.", "r²SCAN+rVV10": -0.77, "HSE06-D3(BJ)": -0.63, "rev-vdW-DF2": -0.67, "RPBE": -0.41, "ωB97M-V": -0.71}], "agreement": {"margin": 0.03, "all methods but RPBE": {"on_each_member's_sign": {"agree": 2, "disagree": 0}, "on_each_pair's_order": {"agree": 0, "disagree": 1}}, "all methods": {"on_each_member's_sign": {"agree": 2, "disagree": 0}, "on_each_pair's_order": {"agree": 0, "disagree": 1}}, "HSE06-D3(BJ) against r²SCAN+rVV10": {"on_each_member's_sign": {"agree": 2, "disagree": 0}, "on_each_pair's_order": {"agree": 0, "disagree": 1}, "mean_difference": 0.21, "mean_absolute_difference_as_percent_of_the_mean_size": 26.2, "mean_absolute_difference_in_changes_between_members_as_percent_of_their_mean_size": 233.3}, "rev-vdW-DF2 against r²SCAN+rVV10": {"on_each_member's_sign": {"agree": 2, "disagree": 0}, "on_each_pair's_order": {"agree": 0, "disagree": 0, "too_close_to_tell": 1}, "mean_difference": 0.13, "mean_absolute_difference_as_percent_of_the_mean_size": 16.2, "mean_absolute_difference_in_changes_between_members_as_percent_of_their_mean_size": 100.0}, "ωB97M-V against r²SCAN+rVV10": {"on_each_member's_sign": {"agree": 2, "disagree": 0}, "on_each_pair's_order": {"agree": 0, "disagree": 0, "too_close_to_tell": 1}, "mean_difference": 0.08, "mean_absolute_difference_as_percent_of_the_mean_size": 10.0, "mean_absolute_difference_in_changes_between_members_as_percent_of_their_mean_size": 66.7}, "RPBE against r²SCAN+rVV10": {"on_each_member's_sign": {"agree": 2, "disagree": 0}, "on_each_pair's_order": {"agree": 0, "disagree": 1}, "mean_difference": 0.445, "mean_absolute_difference_as_percent_of_the_mean_size": 55.6, "mean_absolute_difference_in_changes_between_members_as_percent_of_their_mean_size": 283.3}}}]}